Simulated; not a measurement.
{"formula": "HfTi4In3", "space_group": "P4/mmm", "property": "a calculation that gave no result", "of": {"calculation": "magnetocrystalline anisotropy", "settings": {"functional": "r2SCAN", "self-consistent": false}}, "method": {"name": "magnetocrystalline anisotropy, for the crystal as relaxed in r²SCAN", "program": "dft"}, "notes": ["The remaining notes are on the crystal's structure and ground state.", "r²SCAN can give a metal moments that are too large, or that the real one lacks, and can choose the wrong order."], "structure": {"cell": {"a": 4.205, "c": 8.778}, "sites": [["Hf", "1a", 0, 0, 0], ["Ti", "4i", 0, 0.5, 0.2493], ["In", "1b", 0, 0, 0.5], ["In", "1c", 0.5, 0.5, 0], ["In", "1d", 0.5, 0.5, 0.5]], "relaxed_in": "r²SCAN", "starting_structure": "a calculated one from the Alexandria database"}, "ground_state": {"method": "r²SCAN", "program": "dft", "energy_above_hull_meV_per_atom": 25, "magnetic_order": "antiferromagnetic"}, "notes_on_the_results": {"notes": ["The anisotropy is not settled, since the spins' response to spin–orbit coupling comes out unstable. An unstable response may be the method's fault, or the calculated collinear order may be no minimum."]}, "run_times": {"this_calculation": ["r²SCAN single point with force-theorem magnetic anisotropy, stopped by an error, 3 runs (16 atoms, 147 k-points, spin-polarised): 83 s to 3.4 min each on 16 vCPUs (AMD EPYC), summing to 6.2 min."]}}